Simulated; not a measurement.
{"formula": "BaAgPuTe3", "space_group": "Cmcm", "property": "band gap", "method": {"name": "HSE06, without phonons or spin–orbit coupling", "program": "dft", "known_error": "We have no test on such magnets, and in our tests on four magnetic dioxides of actinides HSE06 missed the measured gap by 0.3 eV on average."}, "notes": ["The least direct gap is taken within one spin.", "Spin–orbit coupling, which is left out, splits a partly filled f shell, and may change this gap markedly.", "Coordinates of k are in the reciprocal axes of the conventional cell.", "The remaining notes are on the crystal's structure and ground state.", "A partly filled 5f shell has several states in r²SCAN, and a calculation can end in one that is up to 0.1 eV per atom above the lowest, with another gap and another ranking of the magnetic orders.", "r²SCAN+rVV10 can choose the wrong magnetic order, or give one to a crystal that really has none."], "caution": "The crystal's structure or ground state is in some doubt; see the notes after the results.", "structure": {"cell": {"a": 4.545, "b": 15.076, "c": 11.506}, "sites": [["Ag", "4c", 0, 0.4696, 0.25], ["Ba", "4c", 0, 0.7544, 0.25], ["Pu", "4a", 0, 0, 0], ["Te", "4c", 0, 0.0813, 0.25], ["Te", "8f", 0, 0.3597, 0.0544]], "relaxed_in": "r²SCAN+rVV10", "starting_structure": "a calculated one from the Alexandria database"}, "values": {"band_gap_eV": 1.05, "gap_type": "indirect", "valence_top_at": "Γ", "conduction_bottom_at": "zone-boundary point k = (0, 1, 0)", "least_direct_gap_eV": 1.42, "least_direct_gap_at": "zone-boundary point k = (0, 1, 0)", "band_gap_with_spin_orbit_eV": null}, "ground_state": {"method": "r²SCAN+rVV10", "program": "dft", "energy_above_hull_meV_per_atom": 0, "band_gap_eV": 0.22, "band_gap_with_spin_orbit_eV": 0.25, "magnetic_order": "ferromagnetic", "kind_of_order_is_decided_in_this_method": false}, "notes_on_the_results": {"notes": ["Both edges belong to the majority spin.", "HSE06 with spin–orbit coupling isn't set up here for magnets. The change that the coupling makes in r²SCAN+rVV10 would leave a gap of 1.08 eV, but what it does to this partly filled shell there needn't hold in HSE06.", "The remaining notes are on the crystal's structure and ground state.", "The ground state's moments on plutonium are the spins alone, without the orbital moments that spin–orbit coupling brings. The real moments on plutonium, and their order, may be quite different, or they may vanish.", "The magnetic order is undecided, since the lowest states are too close to rank with confidence.", "The gap depends on the order: in r²SCAN+rVV10 and on the same k-points, another state, with opposed spins and no net moment, has a gap that is 0.12 eV wider."]}, "run_times": {"this_property": ["HSE06 single point with band energies, 2 runs (12 atoms, 24 k-points, bands at 5 k-points, spin-polarised): 6.8 to 12 min each on 16 vCPUs.", "PBEsol+U single point, 2 runs (12 atoms, 10 k-points, spin-polarised): 10 s to 6.0 min each on 4 vCPUs.", "PBEsol+U search for the lowest filling of the orbitals (12 atoms, 10 k-points, spin-polarised, light settings): 4.2 min on 4 vCPUs (Intel Xeon).", "Together these used 5.7 vCPU-hours."]}}